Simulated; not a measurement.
{"material": "amorphous Si₅₅B₄₅ oxide", "nominal_atomic_percent": {"B": 16.22, "O": 63.96, "Si": 19.82}, "how_its_cells_were_made": "The learned potential PET-MAD-S 1.6 cooled 6 melts of about 99 atoms (starting temperature 4300 to 4500 K) at 120 K/ps, with its pressure corrected to DFT's, to 45% of their starting temperature, and then to 300 K in a few ps. VASP, in r²SCAN+rVV10 without spin, then relaxed each glass's atoms and volume at 0 K. Springs kept the hot anions from pairing. So fast a quench leaves more disorder than a real glass has, and the composition may really crystallise or unmix.", "cell": "Number 1 of 6. One cell's values scatter about the glass's.", "atoms_in_the_cell": {"B": 16, "O": 64, "Si": 20}, "structure": {"method": "A learned potential's quench, last relaxed in r²SCAN+rVV10 by our DFT code.", "cubic_cell_side_angstrom": 11.006, "positions_angstrom": {"B": [[8.14, 3.8, 5.42], [0.41, 7.8, 8.09], [0.38, 6.44, 2.21], [4.0, 3.08, 6.69], [3.19, 6.94, 4.91], [5.15, 2.65, 2.98], [5.46, 2.58, 0.51], [7.68, 0.36, 6.22], [8.26, 1.86, 4.18], [4.78, 6.36, 6.76], [3.18, 2.89, 10.23], [7.3, 6.25, 0.36], [10.43, 4.31, 5.24], [5.52, 7.42, 1.83], [9.6, 7.25, 6.68], [10.57, 6.66, 4.44]], "O": [[6.62, 7.2, 1.01], [10.85, 7.21, 3.23], [6.15, 10.47, 4.24], [3.15, 2.01, 6.79], [8.32, 1.18, 3.02], [8.11, 9.52, 2.84], [0.01, 5.37, 4.63], [2.05, 10.24, 9.5], [5.66, 2.2, 1.77], [4.95, 3.33, 7.66], [3.86, 10.91, 5.41], [0.05, 5.43, 10.03], [3.92, 3.96, 5.66], [6.54, 0.66, 6.94], [2.12, 6.81, 5.91], [6.23, 9.13, 7.54], [8.62, 6.46, 10.99], [7.13, 8.24, 5.05], [8.83, 1.64, 9.63], [8.3, 10.16, 6.37], [5.07, 1.8, 4.04], [4.51, 6.95, 5.58], [10.91, 0.54, 8.7], [10.61, 6.86, 7.52], [6.75, 10.99, 9.45], [4.38, 3.05, 10.91], [11.0, 9.09, 8.17], [1.8, 0.36, 1.46], [4.73, 3.92, 3.1], [9.03, 3.96, 10.85], [8.26, 1.28, 5.41], [7.28, 4.06, 8.68], [0.0, 3.08, 5.14], [10.52, 5.56, 1.56], [4.41, 10.87, 8.48], [5.73, 8.31, 2.84], [3.86, 6.19, 7.77], [2.68, 8.89, 1.53], [6.69, 5.03, 0.07], [4.29, 6.9, 1.68], [1.67, 6.58, 1.85], [1.56, 4.91, 7.84], [6.02, 5.82, 7.08], [6.99, 3.66, 6.09], [3.14, 5.78, 3.98], [6.73, 2.43, 10.71], [1.61, 1.08, 4.78], [10.23, 10.77, 1.85], [1.67, 7.46, 8.44], [2.26, 3.33, 3.65], [8.43, 7.65, 7.24], [0.21, 2.02, 2.74], [8.24, 3.23, 4.15], [10.96, 1.65, 0.15], [2.9, 1.68, 9.68], [9.23, 4.46, 5.91], [1.74, 10.75, 6.98], [2.29, 3.92, 10.15], [2.99, 8.02, 3.95], [4.02, 10.84, 2.73], [7.89, 0.17, 0.73], [0.02, 3.09, 8.95], [3.99, 10.77, 0.14], [9.81, 7.34, 5.34]], "Si": [[2.91, 7.51, 2.4], [1.02, 2.41, 4.08], [9.86, 5.38, 0.11], [0.99, 4.35, 9.24], [5.95, 10.65, 8.07], [6.28, 4.26, 7.4], [3.5, 4.26, 4.12], [0.31, 0.93, 1.56], [6.81, 9.08, 3.72], [3.37, 0.12, 9.7], [7.61, 0.93, 10.39], [10.47, 1.76, 9.63], [2.29, 6.33, 7.43], [4.74, 0.2, 4.1], [2.58, 0.7, 6.01], [8.64, 10.88, 2.16], [7.52, 3.92, 10.25], [3.1, 10.42, 1.49], [7.48, 8.75, 6.55], [0.94, 10.39, 8.32]]}}, "density": {"method": "The volume that VASP's r²SCAN+rVV10 gave after the learned potential's quench.", "known_error": "It was 4% from the measured density (root mean square) in 45 oxide glasses and dense films.", "g_per_cm3": 2.19}, "thermal_conductivity": {"method": "Calculated by the harmonic theory of Allen and Feldman, in r²SCAN+rVV10 without spin, by our plane-wave PAW DFT code. That relaxed the cell's atoms again at its volume, to 0.003 eV/Å, and found its force constants by perturbation theory, at 500 eV and Γ. They were interpolated to 4×4×4 wavevectors, with the long-ranged forces of the Born charges. A mode's diffusivity sums its couplings to the others by the heat flux, and we gave that sum's delta function a Gaussian's standard deviation of 1.7 meV, which is four spacings of the lower half of the modes. The modes have Bose–Einstein statistics, and the structure is frozen at every temperature. Anharmonicity, the long free paths of sound waves, any electrons' heat and a film's interfaces are left out.", "known_error": "It usually reads low, and it failed its check on films. For about 55 bulk oxide glasses at room temperature, it gave a median 0.8 of the measured value, and 0.65 to 1.1 for eight in ten. About a quarter of those were measured as diffusivities, which we multiplied by our own heat capacities. For 19 oxide and nitride films the median was 0.8 too, but that range was 0.5 to 1.6, and it predicted the changes between one laboratory's films no better than assuming none. In–Zn and In–Ga–Zn oxides read 0.45 to 0.75, and no oxide of Hf or Zr could be checked. Other temperatures are nearly unchecked, and the cold values can be much lower still, as Si₃N₄'s was at 100 K.", "at_300_k_w_per_m_k": 0.776, "along_x_y_and_z_at_300_k_w_per_m_k": [0.89, 0.595, 0.844], "by_temperature_w_per_m_k": {"100 K": 0.376, "150 K": 0.52, "200 K": 0.629, "250 K": 0.711, "300 K": 0.776, "400 K": 0.87, "500 K": 0.932, "600 K": 0.975}}, "dielectric_response": {"method": "Perturbation theory in r²SCAN+rVV10 by our DFT code, on a shifted 2×2×2 mesh, with the ions' part from the harmonic modes at Γ. One soft mode can dominate that part in a cell.", "known_error": "These weren't themselves checked against measurements. In 356 oxide cells both constants were a median 2% above those of a method in VASP, whose static constant erred by about 25% against measured oxides. That one was 1.6 to 1.8 times too high for five of nine films with much La or Zr, and only 0.4 to 0.6 of the four highest measured constants, those of Nb₂O₅, SrTa₂O₆, LaLuO₃ and a bismuth borate.", "electronic_dielectric_constant": 2.21, "static_dielectric_constant": 4.03, "mean_born_charges_e": {"B": 2.24, "O": -1.58, "Si": 3.27}}, "run_times": ["r²SCAN+rVV10 relaxation, perturbation theory with a field and Allen–Feldman sums in our DFT code (100 atoms): 546 s on 16 vCPUs (Intel Xeon)."]}